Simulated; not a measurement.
{"formula": "IrSiTe", "space_group": "P2_1/c", "property": "electronic permittivity and Born charges", "method": {"name": "HSE06 perturbation theory, with the ions held, on the structure from r²SCAN", "program": "dft", "known_error": "In our tests of HSE06 on 19 crystals without moments, the electronic permittivity was typically 2% from the measured one, and at worst 35% too low."}, "notes": ["The indices and the reflectance, at normal incidence, hold well below the gap and above the vibrations, and the polarisability is by Clausius and Mossotti's relation. A single permittivity is a mean over directions, and the single index and the reflectance follow from the mean electronic permittivity. The principal indices are listed lowest first, and the birefringence is their spread.", "Tensors have x along a and y in the plane of a and b, and a Born tensor is that of the atom at its site's listed position, with a row for each direction of the field.", "The structure's stability wasn't tested in HSE06.", "The values leave out spin–orbit coupling."], "caution": "Some of these results are doubtful; see the notes after them.", "values": {"electronic_permittivity": 15.2, "refractive_index": 3.9, "principal_refractive_indices": [3.774, 3.844, 4.081], "birefringence": 0.307, "reflectance_below_the_gap": 0.35, "electronic_polarisability_Å3_per_formula_unit": 11.5, "electronic_permittivity_tensor": [[14.7, 0, -0.2], [0, 16.7, 0], [-0.2, 0, 14.3]], "born_charges_e": [{"site": "Ir", "mean": -4.48, "tensor": [[-4.55, -0.66, -0.22], [-0.53, -4.16, 0.38], [0.01, 0.07, -4.71]]}, {"site": "Si", "mean": 3.42, "tensor": [[3.71, -0.38, -0.04], [-0.53, 3.23, 0.13], [-0.03, 0.16, 3.33]]}, {"site": "Te", "mean": 1.05, "tensor": [[0.84, -0.05, 0.26], [-0.06, 0.93, -0.18], [0.02, 0.2, 1.38]]}]}, "structure": {"cell": {"a": 6.358, "b": 6.289, "c": 6.363, "beta": 113.54}, "sites": [["Ir", "4e", 0.2108, 0.016, 0.2058], ["Si", "4e", 0.143, 0.1477, 0.8328], ["Te", "4e", 0.3405, 0.6191, 0.1417]], "relaxed_in": "r²SCAN", "starting_structure": "a calculated one from the Alexandria database"}, "ground_state": {"method": "r²SCAN", "program": "dft", "energy_above_hull_meV_per_atom": 0, "magnetic_order": "none"}, "notes_on_the_results": {"notes": ["Where the gap without exact exchange is narrow or closed, as it is here, HSE06's electronic permittivity can be far off.", "The remaining notes are on the crystal's structure and ground state.", "Without spin–orbit coupling, a narrow gap in r²SCAN of a compound of Sb, Te, Hg or Tl can be too wide as well as too narrow."]}, "run_times": {"this_property": ["HSE06 single point (12 atoms, 32 k-points): 25 s on 16 vCPUs (Intel Xeon).", "HSE06 DFPT permittivity and Born charges with their ground state (12 atoms, 32 k-points, further k-points of its own for the field's response): 31 min on 16 vCPUs (Intel Xeon).", "Together these used 8.3 vCPU-hours."]}}